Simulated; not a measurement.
{"formula": "Ba8CuAu2", "space_group": "C2/m", "property": "electric field gradients and quadrupole couplings", "method": {"name": "r²SCAN", "program": "dft", "known_error": "In our tests on 74 crystals, none a known magnet or with a U, 83 quadrupole couplings lay typically 10% from the measured ones, but small ones can be far off, and in four salts with nearly degenerate d orbitals Fe's Mössbauer splittings were mostly 1.6 to 3 times too large."}, "notes": ["The gradients are for atoms at rest. Vzz is the tensor's principal value of largest size. A coupling is the size of eQVzz/h, for the isotope's tabulated quadrupole moment Q (Stone, IAEA, INDC(NDS)-0833, 2021). A site's number counts its element's sites in the structure's order. The gradients are calculated with harder PAW data than usual, which can change the gradients at elements other than Au by about a tenth.", "Spin–orbit coupling is left out, which can move the gradients at and beside Au. In our tests it moved some heavy elements' by next to nothing, and Bi's in Bi₂Se₃ by over half.", "The gradients are those of the magnetic state, whose order, uneven filling of the orbitals or slight distortion can give a site a gradient or an asymmetry that the structure's symmetry forbids. Where it makes a site's atoms differ, the largest is given. An NQR line leaves out the hyperfine field of that order, which would split it."], "caution": "Some of these results are doubtful; see the notes after them.", "values": {"sites": {"Ba1": {"Vzz_1e21_V_per_m2": -7.41, "asymmetry": 0.09, "isotope": "137Ba", "quadrupole_coupling_size_MHz": 42.3, "highest_NQR_line_MHz": 21.2}, "Ba2": {"Vzz_1e21_V_per_m2": -3.94, "asymmetry": 0.0, "isotope": "137Ba", "quadrupole_coupling_size_MHz": 22.5, "highest_NQR_line_MHz": 11.3}, "Ba3": {"Vzz_1e21_V_per_m2": 5.14, "asymmetry": 0.98, "isotope": "137Ba", "quadrupole_coupling_size_MHz": 29.3, "highest_NQR_line_MHz": 16.9}, "Cu": {"Vzz_1e21_V_per_m2": -0.74, "asymmetry": 0.67, "isotope": "63Cu", "quadrupole_coupling_size_MHz": 3.91, "highest_NQR_line_MHz": 2.1}}}, "structure": {"cell": {"a": 16.09, "b": 9.378, "c": 8.041, "beta": 109.08}, "sites": [["Ba", "4i", 0.125, 0, 0.7523], ["Ba", "4i", 0.3747, 0, 0.252], ["Ba", "8j", 0.128, 0.2428, 0.2532], ["Cu", "2a", 0, 0, 0], ["Au", "4i", 0.2536, 0, 0.5053]], "relaxed_in": "r²SCAN", "starting_structure": "a calculated one from the Alexandria database"}, "ground_state": {"method": "r²SCAN", "program": "dft", "energy_above_hull_meV_per_atom": 30, "magnetic_order": "ferromagnetic", "kind_of_order_is_decided_in_this_method": false}, "notes_on_the_results": {"notes": ["At Au, a coarser mesh of k-points changes the gradient by 9%.", "By Löwdin's projections, Au's d orbitals hold 9.69 electrons, and dxy + dx²−y² − (dxz + dyz)/2 − dz² is 0.00, with z along the axis of Vzz. These counts move charge from anions to cations, so they compare only between sites with like neighbours, and to about 0.03 electron. A positive imbalance makes Vzz more positive, but uneven p orbitals, which aren't counted, often outweigh it.", "At Ba1, Ba2, Ba3 and Cu, a coarser mesh of k-points may change the gradient by up to a quarter, or by 0.04 × 10²¹ V/m² where it is small.", "Where the asymmetry is near 1, Vzz's sign and axis say little.", "The remaining notes are on the crystal's structure and ground state.", "The crystal's relaxation moved far from the starting structure.", "The magnetic order is undecided, since a rougher run with opposed spins, which are slight within the atomic spheres, ended near or below parallel spins and wasn't followed up. DFT often gives a metal weak moments that the real one lacks, so this one's may not be real."]}, "run_times": {"this_property": ["r²SCAN single point with electric field gradients, 2 runs (11 atoms, spin-polarised, 800 eV cutoff): 3.5 min (162 k-points) and 9.8 min (384 k-points) on 16 vCPUs (AMD EPYC).", "r²SCAN single point (11 atoms, 175 k-points, spin-polarised): 2.2 min on 16 vCPUs (AMD EPYC).", "Together these used 4.2 vCPU-hours."]}}